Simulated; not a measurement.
{"formula": "BaTi2O5", "space_group": "C2", "property": "vacancy", "of": {"defect": "Ba vacancy", "charge": 0}, "method": {"name": "r²SCAN supercell, relaxed in a fixed cell", "program": "dft", "known_error": "In 25 pure metals the vacancy's energy was 0.3 eV from the measured one on average and up to 1.1 eV off, and five vacancies other than O's in compounds with a gap were 0.2 to 1.1 eV too low; no alloy or metallic compound was checked, and of magnetic compounds only two oxides, whose O vacancies were 0.3 and 0.9 eV too high."}, "notes": ["Only the neutral defect was calculated, though in a crystal with a gap a charged one may cost less.", "An element's sites are numbered in the order in which the structure lists them.", "The remaining notes are on the crystal's structure and ground state.", "The gap in r²SCAN is typically 20 to 30% too narrow, by our tests."], "structure": {"cell": {"a": 16.902, "b": 3.926, "c": 9.475, "beta": 102.98}, "sites": [["Ba", "2a", 0, 0, 0], ["Ba", "4c", 0.1317, 0.9979, 0.4836], ["Ti", "4c", 0.0387, 0.4714, 0.7095], ["Ti", "4c", 0.1665, 0.5054, 0.1955], ["Ti", "4c", 0.2064, 0.5098, 0.8729], ["O", "2b", 0, 0.51, 0.5], ["O", "4c", 0.035, 0.0162, 0.7093], ["O", "4c", 0.0577, 0.5111, 0.2111], ["O", "4c", 0.1084, 0.5051, 0.9263], ["O", "4c", 0.1525, 0.5059, 0.6858], ["O", "4c", 0.1753, 0.0065, 0.1627], ["O", "4c", 0.2109, 0.5032, 0.3776], ["O", "4c", 0.2352, 0.0073, 0.8991]], "relaxed_in": "r²SCAN", "starting_structure": "a measured one from the Crystallography Open Database"}, "values": {"formation_energy_with_its_atom_put_in_its_element_eV": null, "element_as": null, "change_of_net_moment_muB": null}, "ground_state": {"method": "r²SCAN", "program": "dft", "energy_above_hull_meV_per_atom": 5, "magnetic_order": "none"}, "notes_on_the_results": {"notes": ["Its energy isn't settled. It changes the moments of atoms over 5.1 Å away by up to 0.7 μB, so either its own holes or electrons have settled far from it, or the whole supercell has turned magnetic. In a supercell of 72 atoms that repeats every 10.3 Å, the calculation gave 9.81 eV for the vacancy on Ba1, against bcc Ba (space group Im-3m). A lone vacancy's energy in this crystal may be very different, so nothing here counts as a value. A learned potential (PET-OMat) gave DFT its first guess. Eight further starting structures for DFT had a new bond between two of the vacancy's anions. Those gave no clearly lower form."]}, "run_times": {"this_property": ["The learned potential PET-OMat, relaxations of a supercell with a vacancy (71 atoms, 2 defect positions): 1.9 min on 16 vCPUs (AMD EPYC).", "r²SCAN relaxation in a fixed cell, 15 runs (8 k-points): from 36 s (72 atoms, 6 steps) to 2.7 min (71 atoms, spin-polarised, 13 steps) on 16 vCPUs, summing to 16 min.", "r²SCAN single point, 29 runs: from 15 s (24 atoms, 81 k-points) to 2.2 min (71 atoms, 3×3×3 k-mesh, spin-polarised) on 16 vCPUs, summing to 23 min.", "r²SCAN single point (24 atoms, 24 k-points): 15 s on 4 vCPUs (AMD EPYC).", "Together these used 11 vCPU-hours.", "Its runs, timed or not, include those on the perfect crystal, but not any shared ones behind its element's energy."]}}